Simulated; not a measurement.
{"formula": "PbTe", "space_group": "Fm-3m", "property": "point defect", "of": {"defect": "Te on Pb's site"}, "method": {"name": "DD-RSH-CAM supercell at one k-point, with the atoms relaxed from where r²SCAN+rVV10 left them after a search in PBEsol, and corrected for its size, with r²SCAN+rVV10's changes of energy in a larger supercell of 128 atoms", "program": "VASP 6.6.1, with our DFT code for the band gap and the permittivities, our DFT code for the step to the valence-band top, and pydefect 0.10.1 for the correction", "known_error": "This sort of defect wasn't checked systematically, but donors' levels deeper than 0.1 eV were 0.4 eV from measured ones on average, and anion vacancies' 0.2 eV; those tests had no larger supercell and no relaxation in the hybrid. Any check of this hybrid's levels against measurement, here or in the notes, used r²SCAN's step from the supercell's highest filled level to the valence-band top. None was repeated with the hybrid's own step, which is used here. That step is calculated in our DFT code, and is taken to be the same in VASP."}, "notes": ["Charges from +2 to −2 were calculated, in a supercell of 54 atoms whose images lie 13.8 Å apart. There, at one mean-value k-point, away from Γ, VASP relaxed 16 defect structures with PBEsol, and then, with r²SCAN+rVV10, the best at each charge that the defect held. A relaxation stops, often at its first step in the second functional, once it is predicted to gain under 4 meV more in the first or 8 meV in the second, and that gain is counted. One that runs out of steps may have up to 50 meV left. The size correction (after Kumagai and Oba) uses a static permittivity of over 200.", "The remaining notes are on the crystal's structure and ground state.", "The ground state's two gaps alone don't show whether spin–orbit coupling has inverted the bands.", "Without spin–orbit coupling, the gap in r²SCAN+rVV10 of a compound of Pb, Bi or Po can be far wider than the real one, as it is in PbTe and Bi₂Te₃.", "With spin–orbit coupling a gap in r²SCAN+rVV10 is usually too narrow, unless the bands are inverted, so it needn't be nearer the real one than the gap without."], "caution": "Some of these results are doubtful; see the notes after them.", "values": {"host_band_gap_eV": 0.93, "stable_charges": [2, 1, -2], "further_charges_may_be_stable": true, "transition_levels": [{"charges": "+2/+1", "above_valence_band_eV": 0.42, "below_conduction_band_eV": 0.51}, {"charges": "+1/-2", "above_valence_band_eV": 0.53, "below_conduction_band_eV": 0.41}], "capture_of_a_carrier": {"charge_before": 2, "captures": "electron", "zero_phonon_line_eV": 0.51, "relaxation_energy_eV": null, "mean_phonon_energy_meV": null, "huang_rhys_factor": null, "classical_barrier_to_nonradiative_capture_eV": null, "emission_peak_if_radiative_eV": null, "emission_width_at_300_K_eV": null}}, "structure": {"cell": {"a": 6.492}, "sites": [["Pb", "4a", 0, 0, 0], ["Te", "4b", 0.5, 0.5, 0.5]], "relaxed_in": "r²SCAN+rVV10", "starting_structure": "a measured one from the Crystallography Open Database"}, "ground_state": {"method": "r²SCAN+rVV10", "program": "our DFT code", "energy_above_hull_meV_per_atom": 0, "magnetic_order": "none"}, "notes_on_the_results": {"notes": ["VASP then relaxed the perfect cell and five of the defect's structures in DD-RSH-CAM, on the same lattice but without dispersion forces. The perfect cell's atoms hardly moved. The valence-band top is the perfect cell's highest level, moved by DD-RSH-CAM's own step from its k-point to the true top, and the gap of 0.9 eV is DD-RSH-CAM's by our DFT code. These values leave out spin–orbit coupling, which narrows the ground state's gap by 0.93 eV. The step from the perfect cell's highest filled level to the valence-band top is 0.34 eV, by two DD-RSH-CAM runs in our DFT code on r²SCAN+rVV10's structures: the perfect supercell at its one k-point, and the crystal's own cell on a k-mesh. Having only one k-point shifts that level, usually downwards through the exact exchange, and counting the step from it cancels that error. DD-RSH-CAM's share of exact exchange falls from 100% at short range to 4% at long range, which is the inverse of the crystal's electronic permittivity, and is half way between at 0.4 Å.", "With r²SCAN+rVV10, VASP also relaxed the states that are stable or nearly so in a larger supercell, of 128 atoms whose images lie 18.4 Å apart, and corrected them likewise. That changed their energies by +0.05 eV at +2, +0.08 eV at +1, +0.23 eV at 0, +0.33 eV at −1 and +0.34 eV at −2. DD-RSH-CAM wasn't run in that cell, and its energies at those charges are given the same changes.", "As the Fermi level rises through the gap, the defect's charge goes from +2 to +1, then −2. (+2/+1) lies 0.42 eV above the valence-band top and 0.51 eV below the conduction-band bottom. (+1/−2) lies 0.53 eV above the valence-band top and 0.41 eV below the conduction-band bottom. It takes more than one electron at once (negative U), and there the charge 0 lies 0.08 eV higher and −1 lies 0.13 eV higher.", "Counting from the valence-band top, the study from r²SCAN+rVV10's energies, in HSE06's gap of 1.1 eV, has (+2/+1) at 0.52 eV; (+1/−2) at 0.66 eV. That puts (+2/+1) 0.63 eV and (+1/−2) 0.49 eV below HSE06's conduction-band bottom.", "At a charge of +2, it has 6 Te at 2.86 to 3.41 Å, where Pb had 6 Te at 3.25 Å, and lies 0.3 Å off the site. At a charge of +1, with one unpaired electron and 59% of the atoms' spin on two Te, it has 6 Te at 2.85 to 3.43 Å, where Pb had 6 Te at 3.25 Å. At a charge of −2, it has 1 Te at 2.73 Å and 2 Pb at 3.09 to 3.14 Å, where Pb had 6 Te at 3.25 Å (of which 5 Te are now 3.45 to 4.65 Å away), and lies 1.7 Å off the site, and one Te atom has moved 1.0 Å away from the defect's site.", "At a charge of 0 it can rearrange, but the best such structure that was found misses being stable by 0.08 eV where it comes nearest: it has 3 Te at 2.89 to 2.94 Å, where Pb had 6 Te at 3.25 Å (of which 3 Te are now 4.00 to 4.16 Å away), and lies 1.3 Å off the site.", "The defect's own relaxation in DD-RSH-CAM gained 0.01 eV at +2, 0.01 eV at +1, 0.01 eV at 0, 0.01 eV at −1 and 0.02 eV at −2.", "At a charge of +2 the defect can capture an electron from the conduction-band bottom, which frees 0.51 eV. The energy that the atoms then give to phonons is uncertain, since before they move the captured carrier may lie partly in a band, so it isn't given, and nor is what follows from it. Any error in DD-RSH-CAM's gap passes into these energies. This hybrid's light wasn't checked against measurement.", "Places off the site weren't searched at a charge of +2, and so small an ion may lie lower at one. Only the nearest neighbours are listed, so longer bonds may be left out."]}, "run_times": {"this_property": ["Our DFT code, r²SCAN DFPT permittivity and Born charges with their ground state (2 atoms, 7×7×7 k-mesh, 11×11×11 k-mesh for the density and further k-points of its own for the field's response): 60 s on 4 vCPUs (Intel Xeon).", "Our DFT code, RPA@r²SCAN dielectric matrix at one q-point with its ground state (2 atoms, 2×2×2 k-mesh, 614 empty bands, 150 eV screening cutoff): 5 s on 4 vCPUs (AMD EPYC).", "Our DFT code, DD-RSH-CAM single point (2 atoms, 6×6×6 k-mesh): 9 s on 16 vCPUs (AMD EPYC).", "Our DFT code, DD-RSH-CAM's screened stand-in single point with band energies (2 atoms, 6×6×6 k-mesh, bands at 1 k-point): 13 s on 16 vCPUs (AMD EPYC).", "Our DFT code, r²SCAN single point, 2 runs (2 atoms): 3 s (8×8×8 k-mesh) and 6 s (5×5×5 k-mesh) on 4 vCPUs (Intel Xeon).", "Our DFT code, r²SCAN single point with band energies, 3 runs (2 atoms): from 3 s (5×5×5 k-mesh, bands at 47 k-points) to 5 s (5×5×5 k-mesh, bands at 13 k-points) on 4 vCPUs, summing to 12 s.", "Our DFT code, HSE06 single point with band energies (2 atoms, 6×6×6 k-mesh, bands at 1 k-point): 8 s on 16 vCPUs (AMD EPYC).", "Our DFT code, r²SCAN DFPT Γ-point phonons, permittivity and Born charges with their ground state (2 atoms, 7×7×7 k-mesh, 11×11×11 k-mesh for the density and further k-points of its own for the field's response): 38 s on 4 vCPUs (AMD EPYC).", "Our DFT code, r²SCAN DFPT Γ-point phonons with their ground state (2 atoms, 11×11×11 k-mesh): 12 s on 4 vCPUs (AMD EPYC).", "pydefect, finite-size charge corrections, 26 runs: 2 to 3 s each on 4 vCPUs, summing to 53 s.", "Our DFT code, DD-RSH-CAM single point of the perfect supercell for the step to the valence-band top (54 atoms, 1 k-point): 37 s on 16 vCPUs (Intel Xeon).", "Our DFT code, DD-RSH-CAM single point with band edges for the step to the valence-band top (2 atoms, 392 k-points): 11 s on 16 vCPUs (Intel Xeon).", "Its runs, timed or not, include those on the perfect crystal, and the semilocal search for the defect's structures."]}}